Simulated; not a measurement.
{"series": "Al(MeCp)(CH3)2* → Al(MeCp)(CH3)* + CH3* (MeCp is methylcyclopentadienyl, C6H7), on the clean faces of conductors", "what_changes": "the face", "about": "These values are gathered from the members' own records, and the series may have further members that aren't given here. A pair of members is compared in the methods that have both. The methods disagree on it if two put it in opposite orders, each by more than any stated margin, and it's otherwise too close to tell if one is within that margin. Signs are counted likewise. A percentage is null where the mean size is within the margin. Agreement between methods doesn't show that they're right.", "quantities": [{"quantity": "the reaction's energy, in eV", "methods_and_checks": ["Plane-wave PAW DFT. rev-vdW-DF2 made the structures and vibrations, from starts that learned potentials proposed, and r²SCAN+rVV10, optB88-vdW and RPBE are single points on those structures. optB88-vdW is close kin to rev-vdW-DF2, so their agreement shows little, and RPBE has no dispersion, so it binds large fragments too weakly. A star marks what is adsorbed. Each fragment is alone in its cell on a clean face, where a film that grows is crowded and rough. Energies are electronic, with no zero-point energy unless they say so. Against 9 binding energies of H, O and small molecules on Ru, Rh and Ir, derived from measurements, the mean absolute error was 0.33 eV (29% of the mean size) in rev-vdW-DF2, 0.49 (43%) in r²SCAN+rVV10, 0.33 (29%) in optB88-vdW and 0.29 (25%) in RPBE. In rev-vdW-DF2, all of them were too strong. RPBE's error is mostly that of NH₃ and two alkanes, which it binds too weakly or not at all. In rev-vdW-DF2, 7 differences between them of over 0.2 eV (0.61 on average) were 25% off, and 100% had the right sign. So rev-vdW-DF2 missed our pass mark (0.2 eV and 25%, with differences under 50% off and 85% right in sign). Trends between faces are barely tested. No measured case had a halogen, a precursor or a large ligand, or was on Mo or a compound. In all 26 whole reactions that were checked against tabulated enthalpies (of metal halides, carbonyls and RuO₄), all four methods put the way from the gaseous precursor to the film too far uphill, by a mean 1.6 to 1.9 eV a molecule (47% to 57% of the mean size). Their spread doesn't show this error, and how it's shared among the steps is unknown."], "members": [{"member": "Al₃Sc(111)", "rev-vdW-DF2": 0.0, "r²SCAN+rVV10": -0.03, "optB88-vdW": 0.03, "RPBE": -0.01}, {"member": "D0₂₃-ZrAl₃(110)", "rev-vdW-DF2": -0.08, "r²SCAN+rVV10": 0.01, "optB88-vdW": -0.11, "RPBE": -0.35}], "agreement": {"margin": 0.05, "all methods but RPBE": {"on_each_member's_sign": {"agree": 0, "disagree": 0, "too_close_to_tell": 2}, "on_each_pair's_order": {"agree": 0, "disagree": 0, "too_close_to_tell": 1}}, "all methods": {"on_each_member's_sign": {"agree": 0, "disagree": 0, "too_close_to_tell": 2}, "on_each_pair's_order": {"agree": 0, "disagree": 0, "too_close_to_tell": 1}}, "r²SCAN+rVV10 against rev-vdW-DF2": {"on_each_member's_sign": {"agree": 0, "disagree": 0, "too_close_to_tell": 2}, "on_each_pair's_order": {"agree": 0, "disagree": 0, "too_close_to_tell": 1}, "mean_difference": 0.03, "mean_absolute_difference_as_percent_of_the_mean_size": null, "mean_absolute_difference_in_changes_between_members_as_percent_of_their_mean_size": 150.0}, "optB88-vdW against rev-vdW-DF2": {"on_each_member's_sign": {"agree": 1, "disagree": 0, "too_close_to_tell": 1}, "on_each_pair's_order": {"agree": 1, "disagree": 0}, "mean_difference": 0.0, "mean_absolute_difference_as_percent_of_the_mean_size": null, "mean_absolute_difference_in_changes_between_members_as_percent_of_their_mean_size": 75.0}, "RPBE against rev-vdW-DF2": {"on_each_member's_sign": {"agree": 1, "disagree": 0, "too_close_to_tell": 1}, "on_each_pair's_order": {"agree": 1, "disagree": 0}, "mean_difference": -0.14, "mean_absolute_difference_as_percent_of_the_mean_size": null, "mean_absolute_difference_in_changes_between_members_as_percent_of_their_mean_size": 325.0}}}, {"quantity": "the barrier, as the rise from the reactants to the highest of them, the top and the products, in eV", "methods_and_checks": ["Plane-wave PAW DFT. rev-vdW-DF2 made the structures and vibrations, from starts that learned potentials proposed, and r²SCAN+rVV10, optB88-vdW and RPBE are single points on those structures. optB88-vdW is close kin to rev-vdW-DF2, so their agreement shows little, and RPBE has no dispersion, so it binds large fragments too weakly. A star marks what is adsorbed. Each fragment is alone in its cell on a clean face, where a film that grows is crowded and rough. Energies are electronic, with no zero-point energy unless they say so. Against 15 barriers of small molecules on Ru, Rh, Ir and NiAl, derived from measurements (three are those of functionals that match molecular beams, one of them RPBE), the mean absolute error was 0.41 eV (46% of the mean size) in rev-vdW-DF2, 0.50 (55%) in r²SCAN+rVV10, 0.35 (39%) in optB88-vdW and 0.16 (18%) in RPBE. On average rev-vdW-DF2 put the 7 from the gas 0.56 eV (77%) too low, the 5 splittings on the surface 0.29 eV (31%) too low and the 3 recombinations 0.28 eV (22%) too high. In rev-vdW-DF2, 29 differences between them of over 0.2 eV (0.87 on average) were 58% off, and 86% had the right sign. So rev-vdW-DF2 missed our pass mark (0.2 eV and 25%, with differences under 50% off and 85% right in sign). RPBE met it. Trends between faces are barely tested. No measured case had a halogen, a precursor or a large ligand, or was on Mo or a silicide. In all 26 whole reactions that were checked against tabulated enthalpies (of metal halides, carbonyls and RuO₄), all four methods put the way from the gaseous precursor to the film too far uphill, by a mean 1.6 to 1.9 eV a molecule (47% to 57% of the mean size). Their spread doesn't show this error, and how it's shared among the steps is unknown."], "members": [{"member": "Al₃Sc(111)", "rev-vdW-DF2": 0.48, "r²SCAN+rVV10": 0.46, "optB88-vdW": 0.49, "RPBE": 0.49}, {"member": "D0₂₃-ZrAl₃(110)", "note": "In DFT a rough band between a minimum of the reactants and one of the products showed no saddle above both, so the top is the highest minimum on it.", "rev-vdW-DF2": 0.0, "r²SCAN+rVV10": 0.01, "optB88-vdW": 0.0, "RPBE": 0.0}], "agreement": {"margin": 0.05, "all methods but RPBE": {"on_each_member's_sign": {"agree": 1, "disagree": 0, "too_close_to_tell": 1}, "on_each_pair's_order": {"agree": 1, "disagree": 0}}, "all methods": {"on_each_member's_sign": {"agree": 1, "disagree": 0, "too_close_to_tell": 1}, "on_each_pair's_order": {"agree": 1, "disagree": 0}}, "r²SCAN+rVV10 against rev-vdW-DF2": {"on_each_member's_sign": {"agree": 1, "disagree": 0, "too_close_to_tell": 1}, "on_each_pair's_order": {"agree": 1, "disagree": 0}, "mean_difference": -0.005, "mean_absolute_difference_as_percent_of_the_mean_size": 6.2, "mean_absolute_difference_in_changes_between_members_as_percent_of_their_mean_size": 6.2}, "optB88-vdW against rev-vdW-DF2": {"on_each_member's_sign": {"agree": 1, "disagree": 0, "too_close_to_tell": 1}, "on_each_pair's_order": {"agree": 1, "disagree": 0}, "mean_difference": 0.005, "mean_absolute_difference_as_percent_of_the_mean_size": 2.1, "mean_absolute_difference_in_changes_between_members_as_percent_of_their_mean_size": 2.1}, "RPBE against rev-vdW-DF2": {"on_each_member's_sign": {"agree": 1, "disagree": 0, "too_close_to_tell": 1}, "on_each_pair's_order": {"agree": 1, "disagree": 0}, "mean_difference": 0.005, "mean_absolute_difference_as_percent_of_the_mean_size": 2.1, "mean_absolute_difference_in_changes_between_members_as_percent_of_their_mean_size": 2.1}}}]}